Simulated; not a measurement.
{"series": "Core levels after adsorption of tBuNHNH2 on the metals, nitrides and oxides that meet in selective deposition", "what_changes": "the surface", "about": "These values are gathered from the members' own records, and the series may have further members that aren't given here. A pair of members is compared in the methods that have both. The methods disagree on it if two put it in opposite orders, each by more than any stated margin, and it's otherwise too close to tell if one is within that margin. Signs are counted likewise. A percentage is null where the mean size is within the margin. Agreement between methods doesn't show that they're right.", "quantities": [{"quantity": "shift from free tBuNHNH2's N bonded to 2 H and N, in eV", "methods_and_checks": ["Plane-wave PAW DFT in VASP 6.6.1, as the difference of total energies with and without a core hole, corrected on a surface for the hole's periodic images. Each functional takes the same structure, which r²SCAN+rVV10 in our DFT code relaxed, mostly from a learned potential's proposal. Each element's binding energies are tied to one measured line, so the functionals' agreement on their size shows little, and it's their changes between members that test them. The runs have a frozen core, and on our test molecules r²SCAN's 2p shifts of Al, Si, P and S were on average 6 to 7% larger than all-electron PySCF's, by up to 0.6 eV, and some metals' were off by as large a share or more. A small shift whose initial- and final-state parts nearly cancel can be off by a larger one. A member with unlike atoms of an element gives the sort that its note names. Unless the quantity names an element, that atom can be of another element from one member to the next, as the one that binds comes first. Outside metals each face has its own zero, its vacuum level, so a change of binding energy between faces includes that of their potentials, and spectra wouldn't show it as it stands. Members can differ in their site and coverage, and their own records have the known errors."], "members": [{"member": "bare Cu(111)", "note": "1s of N in tBuNHNH2, bonded to 2 H and N, and to Cu of the surface; counted from free tBuNHNH2's N bonded to 2 H and N; its sort is unchecked against measurements", "r²SCAN": 0.25, "RPBE": 0.05, "PBEsol": 0.23}, {"member": "α-cristobalite SiO₂(101) with 4.9 single silanols per nm²", "note": "1s of N in tBuNHNH2 (which has no bond to the surface), bonded to 2 H and N; counted from free tBuNHNH2's N bonded to 2 H and N; its sort is unchecked against measurements", "r²SCAN": 0.75, "HSE06": 0.74, "PBEsol": 0.71}], "agreement": {"margin": 0.1, "all methods": {"on_each_member's_sign": {"agree": 1, "disagree": 0, "too_close_to_tell": 1}, "on_each_pair's_order": {"agree": 1, "disagree": 0}}, "PBEsol against r²SCAN": {"on_each_member's_sign": {"agree": 2, "disagree": 0}, "on_each_pair's_order": {"agree": 1, "disagree": 0}, "mean_difference": -0.03, "mean_absolute_difference_as_percent_of_the_mean_size": 6.0, "mean_absolute_difference_in_changes_between_members_as_percent_of_their_mean_size": 4.0}}}, {"quantity": "shift from free tBuNHNH2's C bonded to N and 3 C, in eV", "methods_and_checks": ["Plane-wave PAW DFT in VASP 6.6.1, as the difference of total energies with and without a core hole, corrected on a surface for the hole's periodic images. Each functional takes the same structure, which r²SCAN+rVV10 in our DFT code relaxed, mostly from a learned potential's proposal. Each element's binding energies are tied to one measured line, so the functionals' agreement on their size shows little, and it's their changes between members that test them. The runs have a frozen core, and on our test molecules r²SCAN's 2p shifts of Al, Si, P and S were on average 6 to 7% larger than all-electron PySCF's, by up to 0.6 eV, and some metals' were off by as large a share or more. A small shift whose initial- and final-state parts nearly cancel can be off by a larger one. A member with unlike atoms of an element gives the sort that its note names. Unless the quantity names an element, that atom can be of another element from one member to the next, as the one that binds comes first. Outside metals each face has its own zero, its vacuum level, so a change of binding energy between faces includes that of their potentials, and spectra wouldn't show it as it stands. Members can differ in their site and coverage, and their own records have the known errors."], "members": [{"member": "bare Cu(111)", "note": "1s of C in tBuNHNH2, bonded to N and 3 C; counted from free tBuNHNH2's C bonded to N and 3 C; its own record has a doubt; its sort is unchecked against measurements. With a hole in every cell the work function is under 2 eV, so the species probably draws too many electrons.", "r²SCAN": 0.51, "RPBE": 0.34, "PBEsol": 0.47}, {"member": "α-cristobalite SiO₂(101) with 4.9 single silanols per nm²", "note": "1s of C in tBuNHNH2 (which has no bond to the surface), bonded to N and 3 C; counted from free tBuNHNH2's C bonded to N and 3 C; its sort is unchecked against measurements", "r²SCAN": 0.82, "HSE06": 0.82, "PBEsol": 0.8}], "agreement": {"margin": 0.1, "all methods": {"on_each_member's_sign": {"agree": 2, "disagree": 0}, "on_each_pair's_order": {"agree": 1, "disagree": 0}}, "PBEsol against r²SCAN": {"on_each_member's_sign": {"agree": 2, "disagree": 0}, "on_each_pair's_order": {"agree": 1, "disagree": 0}, "mean_difference": -0.03, "mean_absolute_difference_as_percent_of_the_mean_size": 4.5, "mean_absolute_difference_in_changes_between_members_as_percent_of_their_mean_size": 6.5}}}, {"quantity": "shift from free tBuNHNH2's N bonded to H, N and C, in eV", "methods_and_checks": ["Plane-wave PAW DFT in VASP 6.6.1, as the difference of total energies with and without a core hole, corrected on a surface for the hole's periodic images. Each functional takes the same structure, which r²SCAN+rVV10 in our DFT code relaxed, mostly from a learned potential's proposal. Each element's binding energies are tied to one measured line, so the functionals' agreement on their size shows little, and it's their changes between members that test them. The runs have a frozen core, and on our test molecules r²SCAN's 2p shifts of Al, Si, P and S were on average 6 to 7% larger than all-electron PySCF's, by up to 0.6 eV, and some metals' were off by as large a share or more. A small shift whose initial- and final-state parts nearly cancel can be off by a larger one. A member with unlike atoms of an element gives the sort that its note names. Unless the quantity names an element, that atom can be of another element from one member to the next, as the one that binds comes first. Outside metals each face has its own zero, its vacuum level, so a change of binding energy between faces includes that of their potentials, and spectra wouldn't show it as it stands. Members can differ in their site and coverage, and their own records have the known errors."], "members": [{"member": "bare Cu(111)", "note": "1s of N in tBuNHNH2, bonded to H, N and C, and to Cu of the surface; counted from free tBuNHNH2's N bonded to H, N and C; its sort is unchecked against measurements", "r²SCAN": 0.28, "RPBE": 0.08, "PBEsol": 0.26}, {"member": "α-cristobalite SiO₂(101) with 4.9 single silanols per nm²", "note": "1s of N in tBuNHNH2 (which has no bond to the surface), bonded to H, N and C; counted from free tBuNHNH2's N bonded to H, N and C; its sort is unchecked against measurements", "r²SCAN": 0.93, "HSE06": 0.93, "PBEsol": 0.92}], "agreement": {"margin": 0.1, "all methods": {"on_each_member's_sign": {"agree": 1, "disagree": 0, "too_close_to_tell": 1}, "on_each_pair's_order": {"agree": 1, "disagree": 0}}, "PBEsol against r²SCAN": {"on_each_member's_sign": {"agree": 2, "disagree": 0}, "on_each_pair's_order": {"agree": 1, "disagree": 0}, "mean_difference": -0.015, "mean_absolute_difference_as_percent_of_the_mean_size": 2.5, "mean_absolute_difference_in_changes_between_members_as_percent_of_their_mean_size": 1.5}}}, {"quantity": "shift from free tBuNHNH2's C bonded to 3 H and C, in eV", "methods_and_checks": ["Plane-wave PAW DFT in VASP 6.6.1, as the difference of total energies with and without a core hole, corrected on a surface for the hole's periodic images. Each functional takes the same structure, which r²SCAN+rVV10 in our DFT code relaxed, mostly from a learned potential's proposal. Each element's binding energies are tied to one measured line, so the functionals' agreement on their size shows little, and it's their changes between members that test them. The runs have a frozen core, and on our test molecules r²SCAN's 2p shifts of Al, Si, P and S were on average 6 to 7% larger than all-electron PySCF's, by up to 0.6 eV, and some metals' were off by as large a share or more. A small shift whose initial- and final-state parts nearly cancel can be off by a larger one. A member with unlike atoms of an element gives the sort that its note names. Unless the quantity names an element, that atom can be of another element from one member to the next, as the one that binds comes first. Outside metals each face has its own zero, its vacuum level, so a change of binding energy between faces includes that of their potentials, and spectra wouldn't show it as it stands. Members can differ in their site and coverage, and their own records have the known errors."], "members": [{"member": "bare Cu(111)", "note": "1s of C in tBuNHNH2, bonded to 3 H and C; counted from free tBuNHNH2's C bonded to 3 H and C (the mean of 3 such atoms, at 290.14 eV in r²SCAN, which lie from 289.95 to 290.27); its own record has a doubt; its sort is unchecked against measurements. With a hole in every cell the work function is under 2 eV, so the species probably draws too many electrons.", "r²SCAN": 0.15, "RPBE": -0.05, "PBEsol": 0.08}, {"member": "α-cristobalite SiO₂(101) with 4.9 single silanols per nm²", "note": "1s of C in tBuNHNH2 (which has no bond to the surface), bonded to 3 H and C; counted from free tBuNHNH2's C bonded to 3 H and C (the mean of 3 such atoms, at 290.14 eV in r²SCAN, which lie from 289.95 to 290.27); its sort is unchecked against measurements", "r²SCAN": 0.64, "HSE06": 0.63, "PBEsol": 0.61}], "agreement": {"margin": 0.1, "all methods": {"on_each_member's_sign": {"agree": 1, "disagree": 0, "too_close_to_tell": 1}, "on_each_pair's_order": {"agree": 1, "disagree": 0}}, "PBEsol against r²SCAN": {"on_each_member's_sign": {"agree": 1, "disagree": 0, "too_close_to_tell": 1}, "on_each_pair's_order": {"agree": 1, "disagree": 0}, "mean_difference": -0.05, "mean_absolute_difference_as_percent_of_the_mean_size": 12.7, "mean_absolute_difference_in_changes_between_members_as_percent_of_their_mean_size": 8.2}}}]}